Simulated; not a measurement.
{"subject": "Diffusion of one Os adatom on Fe(100)", "series": ["Adatoms on Fe(100), in which the adatom changes", "Os adatoms on metals' bcc (100) faces, in which the substrate's metal changes"], "method": {"RPBE": "Plane-wave PAW in the DFT code, with a cutoff of 420 eV (the middle of a smooth one), 3 × 3 k-points centred on Γ, Gaussian smearing of 0.15 eV extrapolated to zero, and a dipole correction. Spin is collinear, with a free moment. Each site and saddle is converged to 0.03 eV/Å on DFT's own forces, and each saddle's DFT curvature along its path is negative or nearly zero, unless a doubt says otherwise. Forces had an SCF tolerance of 1e-6 eV an atom, which is looser than the default. Each energy had the default, and the program's search for lower electronic states. In a magnetic slab that search keeps the order of the slab's moments.", "r²SCAN+rVV10": "Converged in the same way at its own lattice constant (-0.2%), with a cutoff of 570 eV. Its points began at RPBE's, and it had no search of its own for other sites or paths.", "search": "The learned potential PET-OMat-S v1.0.0, corrected to this case's 23 RPBE points, proposed the structures. From 5 unlike places it found 1 site and traced 1 path between sites, and 2 exchanges with one surface atom, of which DFT followed the lowest if it came within about 0.6 eV of the hops. Every energy here is DFT's, but which sites a saddle joins, and the stability of each point in other directions, rest on that corrected potential.", "left_out": "The energies have no zero-point or thermal part, and no spin–orbit coupling. The cell is neutral, and the surface has no defects but those named."}, "known_errors": ["Against 87 measured barriers on flat faces, mostly of metals, r²SCAN+rVV10's median error is 26% (0.08 eV), more often too high than too low, which misses our mark of 20%. Between cases that share an adatom or a substrate and differ by over 0.1 eV, it has the right order in 169 of 186 pairs, with a mean error of 47% of the mean difference. The measurements have errors too, and those of different laboratories sometimes differ severalfold. On the 67 that all three have, the median errors are 25% in r²SCAN+rVV10, 26% in PBEsol and 19% in RPBE.", "Against 26 measured adsorption energies of metal atoms, nearly all on metals, r²SCAN+rVV10's median error is 26% (0.53 eV; always guessing the measured median gives 15%), and it binds too strongly in 21. That misses our mark of 10%.", "A harder search from other starts, begun on another potential, was made for 24 random cases of this sort. It changed none of 31 barriers by over 0.03 eV, and 2 more had a value in only one of the searches. Rearranged structures are only met by chance, and it met one over 0.1 eV below the usual search's lowest in 1 of those cases. In one its lowest site was 1.6 eV (20%) higher.", "In 15 random cases on flat metals, two more layers with a finer k-mesh and more vacuum changed barriers by a mean of 0.01 eV (2% of their mean size) and at most 0.03 eV, and adsorption energies by a mean of 0.04 eV (1% or less of their mean size) and at most 0.14 eV. In 1 case the larger cell gave no barrier. In one more the two cells' lowest sites were unlike structures, 2.8 eV apart.", "In 11 random cases on flat metals, a wider cell changed barriers by a mean of 0.01 eV (3% of their mean size) and at most 0.07 eV, and adsorption energies by a mean of 0.04 eV (1% of their mean size) and at most 0.11 eV. In one more the two cells' lowest sites were unlike structures, 1.1 eV apart."], "meanings": "An adsorption energy is from the clean slab and the free atom, and is negative where the atom binds. A barrier for hopping is the highest saddle on the lowest route that was found from the adatom's lowest site to a copy of it, less that site's energy. A structure counts as rearranged, and not as a site, if an atom of the slab has left its place, or if the adatom lies over 2 Å below where it would touch the slab from above (by covalent radii). In an exchange the adatom takes a surface atom's place, and that atom becomes the adatom. Its barrier also counts from the lowest site.", "energies_eV": {"barrier for hopping, in the easiest direction": {"RPBE": 0.997, "r²SCAN+rVV10": 1.385}, "barrier for exchange with a surface atom": {"RPBE": 0.816, "r²SCAN+rVV10": 0.898}, "adsorption energy": {"RPBE": -5.888, "r²SCAN+rVV10": -6.56}}, "rates_per_second": {"about": "At 25, 100, 250 and 400 °C, for crossing one copy of that saddle from the site that its barrier counts from, by transition-state theory with no tunnelling or recrossing. Every method takes RPBE's prefactors, which treat the adatom alone, on a held slab, as a quantum harmonic oscillator. The prefactors haven't been checked against measurements, and an error of 0.1 eV in a barrier changes a rate 49-fold at 25 °C and 5.6-fold at 400 °C.", "hopping, in the easiest direction": {"prefactor": "2.9e12, 2.9e12, 2.9e12, 2.9e12 (from vibrations of 3.0, 3.0 and 4.1 THz at the site, and 3.2 and 4.0 THz across the saddle)", "RPBE": "4.1e-5, 1.0e-1, 7.3e2, 1.0e5", "r²SCAN+rVV10": "1.1e-11, 5.8e-7, 1.3e-1, 1.2e2"}, "exchange with a surface atom": {"prefactor": "2.9e12, 2.9e12, 2.9e12, 2.9e12 (assumed to be that for hopping in the easiest direction, so these rates may be tenfold off or more)", "RPBE": "4.7e-2, 2.8e1, 4.0e4, 2.3e6", "r²SCAN+rVV10": "1.9e-3, 2.2e0, 6.5e3, 5.5e5"}}, "routes_in_RPBE": {"barrier for hopping, in the easiest direction": "Routes of this height span the whole plane. On the corrected potential one of them has 1 move, of 2.9 Å, and advances by (-2.9, 0.0) Å.", "barrier for exchange with a surface atom": "On the corrected potential the Fe atom that is pushed out ends 4.0 Å from where the adatom was."}, "sites_and_saddles_in_RPBE": {"lowest site": {"place": "a fourfold hollow", "nearest_neighbours_A": "4 Fe at 2.43, 1 Fe at 2.85", "height_over_the_clean_slab's_outermost_atom_A": 1.42, "most_displaced_atom_of_the_slab": "Fe, by 0.06 Å", "adatom's_Bader_charge_e": -0.73, "adatom's_Hirshfeld_moment_muB_along_the_top_layer's": 1.25, "change_in_the_work_function_eV": 0.12, "atoms_around_the_adatom_A": "Os 0.00 0.00 0.00; Fe 1.42 1.42 -1.36; Fe -1.42 -1.42 -1.36; Fe -1.42 1.42 -1.36; Fe 1.42 -1.42 -1.36; Fe 0.00 0.00 -2.85; Fe 2.86 0.00 -2.85; Fe 0.00 -2.86 -2.85; Fe 0.00 2.86 -2.85; Fe -2.86 0.00 -2.85"}, "saddle of the hop": {"energy_over_the_lowest_site_eV": 0.997, "place": "a bridge", "nearest_neighbours_A": "2 Fe at 2.22", "height_over_the_clean_slab's_outermost_atom_A": 1.04, "most_displaced_atom_of_the_slab": "Fe, by 0.49 Å", "adatom's_Bader_charge_e": -0.62, "adatom's_Hirshfeld_moment_muB_along_the_top_layer's": 0.97, "change_in_the_work_function_eV": 0.19, "adatom's_rough_share_of_the_motion_along_the_path": 0.88, "atoms_around_the_adatom_A": "Os 0.00 0.00 0.00; Fe -1.92 0.00 -1.12; Fe 1.92 0.00 -1.12; Fe 0.00 1.36 -2.43; Fe 0.00 -1.36 -2.43; Fe 1.40 2.66 -0.96; Fe -1.40 2.66 -0.95; Fe 1.40 -2.66 -0.96; Fe -1.40 -2.66 -0.96; Fe 2.93 1.48 -2.55; Fe -2.93 1.48 -2.55; Fe -2.93 -1.48 -2.55; Fe 2.93 -1.48 -2.55"}, "saddle of the exchange": {"energy_over_the_lowest_site_eV": 0.816, "nearest_neighbours_A": "1 Fe at 2.37, 2 Fe at 2.43, 1 Fe at 2.46, 1 Fe at 2.54", "height_over_the_clean_slab's_outermost_atom_A": 0.9, "most_displaced_atom_of_the_slab": "Fe, by 0.75 Å", "adatom's_Bader_charge_e": -0.76, "adatom's_Hirshfeld_moment_muB_along_the_top_layer's": 0.8, "change_in_the_work_function_eV": 0.2, "adatom's_rough_share_of_the_motion_along_the_path": 0.34, "atoms_around_the_adatom_A": "Os 0.00 0.00 0.00; Fe 0.23 0.29 -2.34; Fe -1.70 -1.60 -0.66; Fe 1.97 -1.14 -0.84; Fe -1.19 1.98 -0.84; Fe 1.66 1.72 -0.87; Fe 0.22 -2.49 -2.21; Fe -2.57 0.28 -2.23; Fe 3.14 0.33 -2.35; Fe 0.27 3.20 -2.34; Fe -1.18 -1.12 -3.82"}, "end of the exchange": {"nearest_neighbours_A": "1 Fe at 2.42, 3 Fe at 2.49, 1 Fe at 2.51, 2 Fe at 2.70, 2 Fe at 2.85, 1 Fe at 2.90", "height_over_the_clean_slab's_outermost_atom_A": -0.03, "most_displaced_atom_of_the_slab": "Fe, by 2.40 Å, with its neighbours 1 Os at 2.42, 2 Fe at 2.42, 1 Fe at 2.45 Å", "place": "in the place of the atom that it pushed out", "adatom's_Bader_charge_e": -0.74, "adatom's_Hirshfeld_moment_muB_along_the_top_layer's": 0.27, "change_in_the_work_function_eV": 0.07, "atoms_around_the_adatom_A": "Os 0.00 0.00 0.00; Fe -1.38 1.38 1.43; Fe 1.44 1.44 -1.42; Fe -1.44 -1.44 -1.42; Fe -1.45 1.45 -1.42; Fe 1.45 -1.45 -1.45; Fe 2.70 -0.05 0.06; Fe 0.05 -2.70 0.06; Fe -2.85 0.01 0.08; Fe -0.01 2.85 0.08; Fe 0.00 0.00 -2.90; Fe -2.82 2.82 0.08; Fe 2.84 -2.84 0.03; Fe -2.84 -2.85 0.02; Fe 2.85 2.84 0.02; Fe -2.87 0.00 -2.88; Fe 0.00 2.87 -2.88; Fe 0.00 -2.87 -2.88; Fe 2.87 0.00 -2.88"}}, "clean_surface": {"work_function_eV": {"RPBE": 3.71, "r²SCAN+rVV10": 3.82}, "top_layer's_d_band_centre_from_the_Fermi_level_eV": {"RPBE": {"Fe": -1.15}}, "largest_Hirshfeld_moment_of_an_atom_muB": {"RPBE": 3.12, "r²SCAN+rVV10": 3.29}}, "free_atom": {"moment_muB": {"RPBE": 4.0, "r²SCAN+rVV10": 4.0}}, "run_times": ["r²SCAN+rVV10 relaxation of a bulk metal in the DFT code (1 atoms): 10 s on 8 vCPUs (AMD EPYC).", "r²SCAN+rVV10 relaxation of a clean slab (96 atoms): 678 s on 16 vCPUs (AMD EPYC).", "RPBE relaxation of a bulk metal in the DFT code (1 atoms): 7 s on 8 vCPUs (AMD EPYC).", "RPBE relaxation of a clean slab, 2 runs (96 atoms): 72 to 321 s each on 16 vCPUs (AMD EPYC).", "search for sites and paths on the learned potential PET-OMat-S v1.0.0 (97 atoms): 131 s on 8 vCPUs (Intel Xeon).", "RPBE single points that steer the search in the DFT code, 4 runs (97 atoms): 18 to 28 s each on one H100.", "search for sites and paths on the learned potential PET-OMat-S v1.0.0, corrected to the DFT points so far, 2 runs (97 atoms): 167 to 173 s each on 8 vCPUs (Intel Xeon).", "RPBE points that settle a minimum, and its search for lower states, in the DFT code, 2 runs (97 atoms): 40 to 41 s each on one H100.", "RPBE points that settle a saddle, and its search for lower states, in the DFT code, 2 runs (97 atoms): 68 to 77 s each on one H100.", "RPBE single point of a clean slab, with the search for lower states, in the DFT code (96 atoms): 370 s on 16 vCPUs (AMD EPYC).", "RPBE states of a free atom in the DFT code (1 atoms): 55 s on 8 vCPUs (AMD EPYC).", "RPBE single points for the adatom's vibrations in the DFT code, 2 runs (97 atoms): 45 to 47 s each on one H100.", "r²SCAN+rVV10 single point of a clean slab, with the search for lower states, in the DFT code (96 atoms): 44 s on one H100.", "r²SCAN+rVV10 states of a free atom in the DFT code (1 atoms): 363 s on 8 vCPUs (AMD EPYC).", "r²SCAN+rVV10 points that settle a minimum, and its search for lower states, in the DFT code (97 atoms): 64 s on one H100.", "r²SCAN+rVV10 points that settle a saddle, and its search for lower states, in the DFT code, 2 runs (97 atoms): 89 to 122 s each on one H100."]}